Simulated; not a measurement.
{"formula": "FeV3O8", "space_group": "Cm", "property": "surface energy and band edges", "of": {"face": "(2 0 -1)", "terminations": ["Fe, with O at 0.10 Å beneath it as cut", "V, with O at 0.12 Å and 2 O at 0.68 Å beneath it as cut"]}, "method": {"name": "r²SCAN+U (U = 2.5 eV on Fe and 1 eV on V) on a slab", "program": "dft"}, "notes": ["The cut breaks 7.2 Fe–O (1.97 to 2.18 Å) and 7.2 V–O (1.99 to 2.18 Å) bonds per nm², for the two new faces together.", "The slab's two sides differ, so its energy and stress are their means, and any pair of numbers is in the order of the terminations.", "With a U, the d or f electrons at a face may have several states, and no other was sought.", "The slab is bare and stoichiometric. A learned potential (PET-OMat) chose its cut.", "The remaining notes are on the crystal's structure and ground state.", "In our tests on oxides, the gap in r²SCAN with a U missed measured ones by 0.5 eV on average, and was about as often too wide as too narrow.", "r²SCAN+U can choose the wrong magnetic order, or give one to a crystal that really has none."], "caution": "Some of these results are doubtful; see the notes after them.", "values": {"mean_surface_energy_J_per_m2": null, "ionisation_energy_eV": null, "electron_affinity_eV": null}, "structure": {"cell": {"a": 11.943, "b": 3.742, "c": 6.453, "beta": 106.49}, "sites": [["Fe", "2a", 0, 0, 0], ["V", "2a", 0.1088, 0, 0.5807], ["V", "2a", 0.303, 0, 0.0138], ["V", "2a", 0.4109, 0, 0.5895], ["O", "2a", 0.0773, 0, 0.3173], ["O", "2a", 0.1552, 0, 0.9489], ["O", "2a", 0.2607, 0, 0.6668], ["O", "2a", 0.3491, 0, 0.3227], ["O", "2a", 0.4611, 0, 0.9414], ["O", "2a", 0.5773, 0, 0.6117], ["O", "2a", 0.8397, 0, 0.0186], ["O", "2a", 0.9522, 0, 0.6481]], "relaxed_in": "r²SCAN+U (U = 2.5 eV on Fe and 1 eV on V)", "starting_structure": "a calculated one from the Alexandria database", "slab": {"atoms": 120, "thickness_A": 24.8, "surface_cell": {"a": 7.49, "b": 7.68, "gamma": 104.1}}}, "ground_state": {"method": "r²SCAN+U", "program": "dft", "energy_above_hull_meV_per_atom": 25, "magnetic_order": "antiferromagnetic"}, "notes_on_the_results": {"notes": ["Those differ slightly, which adds to the error of any difference between the runs, and can by itself fail a check.", "As cut, the slab has an electric field inside, from a polar cut or from charge that passes between its sides, and it wasn't relaxed. Another termination of this face needn't have one. Such a field tilts a slab's levels, and makes its energy depend on its thickness. So its figures are unreliable, and none is given as a value.", "The remaining notes are on the crystal's structure and ground state.", "Another structure of this formula, one from Alexandria in space group P-1, lies 6 meV per atom below the crystal.", "In its magnetic order, a distortion shifts atoms by up to 0.01 Å, which is averaged out in the structure that is given."], "on_the_method": {"known_error": "None applies, since it gives no value."}}, "run_times": {"this_property": ["The learned potential PET-OMat, first guess at the structure, which DFT may not use (24 atoms): 7 s on 4 vCPUs (AMD EPYC).", "The learned potential PET-OMat, screening and relaxations of candidate slabs, 6 runs: from 9 s (at most 96 atoms) to 7.8 min (at most 96 atoms, 11 faces) on 16 vCPUs, summing to 20 min.", "r²SCAN+U single point, 10 runs (spin-polarised): from 21 s (24 atoms, 96 k-points) to 16 min (120 atoms, 16 k-points, cell with vacuum) on 16 vCPUs, summing to 43 min.", "r²SCAN+U relaxation in a fixed cell, 5 runs (spin-polarised): from 1.7 min (24 atoms, 96 k-points, 6 steps) to 37 min (216 atoms, 4 k-points, cell with vacuum, 16 steps) on 16 vCPUs (Intel Xeon), summing to 57 min.", "r²SCAN+U single point with band energies, 3 runs (spin-polarised): from 9 s (24 atoms, 36 k-points, bands at 1 k-point) to 14 min (216 atoms, 9 k-points, bands at 14 k-points, cell with vacuum) on 16 vCPUs, summing to 14 min.", "r²SCAN+U single point, with its SCF unconverged (120 atoms, 16 k-points, spin-polarised, cell with vacuum): 2.0 h on 32 vCPUs (Intel Xeon).", "r²SCAN+U single point (120 atoms, 16 k-points, spin-polarised, cell with vacuum): 7.1 h on 32 vCPUs (Intel Xeon).", "HSE06 single point with band energies (24 atoms, 36 k-points, bands at 5 k-points, spin-polarised): 2.3 min on 16 vCPUs (Intel Xeon).", "Together these used 328 vCPU-hours.", "These runs were for 5 cuts of its faces together."]}}